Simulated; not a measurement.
{"formula": "LiBaScCl6", "space_group": "P-31c", "property": "effective masses", "method": {"name": "r²SCAN+rVV10 without spin–orbit coupling or phonons, as the bare bands' conductivity masses, averaged over each edge's carriers at 300 K", "program": "The DFT code and BoltzTraP2 26.3.1"}, "notes": ["A carrier's mass is the harmonic mean over directions.", "The distance to the next band is the least at one k-point, among the states within 0.1 eV of the edge.", "Coordinates of k are in the reciprocal axes of the conventional cell.", "The remaining notes are on the crystal's structure and ground state.", "The gap of a halide in r²SCAN+rVV10 is typically 25 to 35% too narrow, by our tests."], "caution": "Some of these results are doubtful; see the notes after them.", "structure": {"cell": {"a": 6.558, "c": 13.091}, "sites": [["Li", "2c", "1/3", "2/3", 0.25], ["Ba", "2b", 0, 0, 0], ["Sc", "2d", "2/3", "1/3", 0.25], ["Cl", "12i", 0.0062, 0.3768, 0.6402]], "relaxed_in": "r²SCAN+rVV10", "starting_structure": "a calculated one from the Alexandria database"}, "values": {"electron_mass_mₑ": 16, "electron_masses_by_direction_mₑ": {"in the ab plane": 17, "along c": 15}, "electron_density_of_states_mass_mₑ": 22, "effective_density_of_conduction_states_at_300_K_per_cm3": 2.6e+21, "conduction_bottom_at": "near k = (0.24, 0.24, 0.28)", "distance_to_the_next_conduction_band_eV": 0.0, "hole_mass_mₑ": 9.0, "hole_masses_by_direction_mₑ": {"in the ab plane": 10, "along c": 7.5}, "hole_density_of_states_mass_mₑ": 18, "effective_density_of_valence_states_at_300_K_per_cm3": 2e+21, "valence_top_at": "near k = (0.19, 0.19, 0.11)", "distance_to_the_next_valence_band_eV": 0.0}, "ground_state": {"method": "r²SCAN+rVV10", "program": "dft", "energy_above_hull_meV_per_atom": 33, "magnetic_order": "none"}, "notes_on_the_results": {"notes": ["HSE06 puts the valence top at Γ, so the holes' masses may differ from these.", "With spin–orbit coupling the valence top is at Γ, so the holes' masses may differ from these.", "A check of the slopes at some points suggests that the interpolation makes the electrons about 8% too heavy."], "on_the_method": {"known_error": "We have no test on bands as narrow as its electrons' and holes', whose masses depend strongly on the functional, and whose real carriers often hop as small polarons."}}, "run_times": {"this_property": ["r²SCAN+rVV10 single point with band energies, 5 runs (18 atoms, 32 k-points): from 10 s (bands at 24 k-points) to 50 s (bands at 320 k-points) on 16 vCPUs (Intel Xeon), summing to 2.1 min.", "r²SCAN+rVV10 single point with band energies (18 atoms, 32 k-points, bands at 2 k-points): 17 s on 4 vCPUs (Intel Xeon).", "BoltzTraP2, band interpolation and Boltzmann transport (18 atoms, 18 bands, 259 irreducible k-points): 6 s on 4 vCPUs (AMD EPYC).", "Together these used 36 vCPU-minutes."]}}